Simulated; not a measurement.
{"formula": "CsNa2CuCl4", "space_group": "Cmcm", "property": "effective masses", "method": {"name": "r²SCAN+rVV10 without spin–orbit coupling or phonons, as the bare bands' conductivity masses, averaged over each edge's carriers at 300 K", "program": "The DFT code and BoltzTraP2 26.3.1", "known_error": "We have no test on bands as narrow as its holes', whose masses depend strongly on the functional, and whose real carriers often hop as small polarons, while in our tests the electrons' masses of 12 semiconductors were 8% off HSE06's."}, "notes": ["A carrier's mass is the harmonic mean over directions.", "The distance to the next band is the least at one k-point, among the states within 0.1 eV of the edge.", "Spin–orbit coupling splits a degenerate valence top, and can make the holes' density-of-states mass lighter.", "Values are capped at 50 mₑ. A heavier mass is only rough, and the interpolation's noise can make it far too light.", "Coordinates of k are in the reciprocal axes of the conventional cell.", "The remaining notes are on the crystal's structure and ground state.", "r²SCAN binds monovalent Cu in halides too weakly against divalent Cu and the metal, by 0.3 to 0.5 eV for each Cu atom in our tests against measurement. So it makes the real CuCl, CuBr and CuI unstable, and halides with less Cu too stable.", "r²SCAN+rVV10 puts Cu's and Ag's filled d levels too high, so such a compound's gap is typically 1 to 2 eV too narrow, and can close."], "structure": {"cell": {"a": 4.043, "b": 14.145, "c": 13.922}, "sites": [["Cs", "4c", 0, 0.1059, 0.25], ["Na", "8f", 0, 0.3716, 0.0499], ["Cu", "4c", 0, 0.8299, 0.25], ["Cl", "4a", 0, 0, 0], ["Cl", "4c", 0, 0.4145, 0.25], ["Cl", "8f", 0, 0.2551, 0.6099]], "relaxed_in": "r²SCAN+rVV10", "starting_structure": "a calculated one from the Alexandria database"}, "values": {"electron_mass_mₑ": 0.42, "electron_masses_by_direction_mₑ": {"along a": 0.37, "along c": 0.45, "along b": 0.45}, "electron_density_of_states_mass_mₑ": 0.41, "effective_density_of_conduction_states_at_300_K_per_cm3": 6.7e+18, "conduction_bottom_at": "Γ", "distance_to_the_next_conduction_band_eV": 0.63, "hole_mass_mₑ": 6.7, "hole_masses_by_direction_mₑ": {"along a": 2.4, "along c": "over 50", "along b": "over 50"}, "hole_density_of_states_mass_mₑ": 14, "effective_density_of_valence_states_at_300_K_per_cm3": 1.3e+21, "valence_top_at": "zone-boundary point k = (0, 1, 0.5)", "distance_to_the_next_valence_band_eV": 0.0}, "ground_state": {"method": "r²SCAN+rVV10", "program": "dft", "energy_above_hull_meV_per_atom": 30, "magnetic_order": "none"}, "notes_on_the_results": {"notes": ["Holes, whose edge lies at the zone-boundary point k = (0, 1, 0.5): 2.37 mₑ along a, 59 along c and 130 along b, with a harmonic mean of 6.73. Their density-of-states mass, with all bands and valleys, is 14.2 mₑ. Two bands meet at the edge, to within 5 meV."]}, "run_times": {"this_property": ["r²SCAN+rVV10 single point with band energies, 6 runs (16 atoms, 24 k-points): from 9 s (bands at 40 k-points) to 81 s (bands at 320 k-points) on 16 vCPUs (Intel Xeon), summing to 3.0 min.", "r²SCAN+rVV10 single point with band energies (16 atoms, 24 k-points, bands at 1 k-point): 17 s on 4 vCPUs (Intel Xeon).", "BoltzTraP2, band interpolation and Boltzmann transport (16 atoms, 8 bands, 340 irreducible k-points): 20 s on 4 vCPUs (AMD EPYC).", "Together these used 50 vCPU-minutes."]}}